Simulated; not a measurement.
{"formula": "V6MoMn", "space_group": "P4/mmm", "property": "magnetic moments under pressure", "method": {"name": "r²SCAN, from cells of slightly less and more volume with the shape and atoms relaxed, at 0 K", "program": "dft", "known_error": "In our tests of r²SCAN on three strongly magnetic metals, the net moment's fall with pressure was within 12% of the measured one in two of them, but three times too small in YFe₂, and in 29 crystals whose d ln m/d ln V was 1 or more, another meta-GGA found no magnetic order in half, and typically differed by a factor of two in the rest."}, "notes": ["The remaining notes are on the crystal's structure and ground state.", "r²SCAN can give a metal moments that are too large, or that the real one lacks, and can choose the wrong order."], "values": {"log_moment_slope_with_log_volume": 7.72, "hydrostatic_bulk_modulus_GPa": 148}, "structure": {"cell": {"a": 4.22, "c": 5.982}, "sites": [["V", "1a", 0, 0, 0], ["V", "1d", 0.5, 0.5, 0.5], ["V", "4i", 0, 0.5, 0.2459], ["Mo", "1b", 0, 0, 0.5], ["Mn", "1c", 0.5, 0.5, 0]], "relaxed_in": "r²SCAN", "starting_structure": "a calculated one from the Open Quantum Materials Database"}, "ground_state": {"method": "r²SCAN", "program": "dft", "energy_above_hull_meV_per_atom": 45, "magnetic_order": "antiferromagnetic"}, "notes_on_the_results": {"notes": ["With 2% less and more volume (steps of 0.02 in ln V), and the shape and atoms relaxed, in the same magnetic order, the pressure changes by +3.11 and −2.80 GPa, which is a bulk modulus of 148 GPa. Each 1% of volume changes a by 0.35% and c by 0.30%.", "The integral of the spin density's size, which is 0.76 μB per atom, changes by −16.17% when squeezed and by +14.72% when stretched, so d ln m/d ln V is 7.72."]}, "run_times": {"this_property": ["r²SCAN relaxation in a fixed cell, 5 runs (16 atoms, 432 k-points, spin-polarised): from 25 s (1 step) to 57 s (3 steps) on 16 vCPUs (AMD EPYC), summing to 3.5 min."]}}